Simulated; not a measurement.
{"formula": "HfTe3", "space_group": "P2_1/m", "property": "electron–phonon coupling and superconductivity", "method": {"name": "Harmonic phonons and their coupling to the electrons by linear response in PBEsol, with spin–orbit coupling, and then the isotropic Eliashberg equations, with an assumed μ* of 0.13, the conventional value (arXiv:cond-mat/9604124), which we take at the phonons' root mean square energy", "program": "dft", "known_error": "In our tests on 11 heavy superconductors it gave 0.4 to 3.4 times the measured transition temperatures, and typically 0.8 times."}, "notes": ["The mesh of phonons stands for a supercell 13 Å wide. The electrons' smearing of 0.4 eV, with which the phonons were calculated, can hide a weak charge-density wave. For the sums over the Fermi surface, the phonons and their coupling were interpolated onto a much denser mesh.", "A transition temperature of zero means that none was found down to 0.1 K.", "Our own script gets the gap at 0 K, which is Δ and not 2Δ, from the isotropic transition by Mitrović's fit, the coherence length from that gap, and the penetration depth from λ and the plasma energy, as means over directions for a crystal without defects.", "It's in PBEsol since we don't run r²SCAN's linear response with spin–orbit coupling."], "caution": "Some of these results are doubtful; see the notes after them.", "values": {"electron_phonon_coupling_lambda": 0.38, "lambda_by_the_element_that_moves": {"Hf": 0.09, "Te": 0.28}, "three_lowest_branches_share_of_lambda_percent": 22, "most_strongly_coupled_share_of_the_zone_that_gives_half_of_lambda_percent": 27, "superconducting_temperature_K": 0.11, "superconducting_temperature_at_other_mu_star_K": {"0.10": 0.3, "0.16": 0}, "superconducting_temperature_anisotropic_K": 0.14, "superconducting_temperature_by_mcmillans_formula_K": 0.14, "superconducting_temperature_by_allen_and_dynes_formula_K": 0.14, "superconducting_gap_meV": 0.017, "london_penetration_depth_nm": 60, "coherence_length_nm": 6200, "sommerfeld_coefficient_with_phonon_enhancement_mJ_per_K2_per_mol_of_formula_units": 4.3, "states_of_both_spins_at_fermi_level_per_eV_per_atom": 0.33, "plasma_energy_eV": 3.8, "root_mean_square_fermi_speed_1e6_m_per_s": 0.69, "coupling_weighted_logarithmic_mean_phonon_energy_meV": 10, "coupling_weighted_root_mean_square_phonon_energy_meV": 12, "lambda_times_mean_square_phonon_energy_meV2": 60, "phonon_energy_below_which_half_of_lambda_lies_meV": 11, "highest_phonon_energy_meV": 23}, "structure": {"cell": {"a": 5.891, "b": 3.918, "c": 10.19, "beta": 98.04}, "sites": [["Hf", "2e", 0.2103, 0.25, 0.3334], ["Te", "2e", 0.0718, 0.25, 0.8291], ["Te", "2e", 0.5927, 0.25, 0.8346], ["Te", "2e", 0.7367, 0.25, 0.4487]], "relaxed_in": "r²SCAN+rVV10", "starting_structure": "a calculated one from the Materials Project"}, "ground_state": {"method": "r²SCAN+rVV10", "program": "dft", "energy_above_hull_meV_per_atom": 13, "magnetic_order": "none"}, "notes_on_the_results": {"notes": ["The values aren't for the structure given, but for the one to which it relaxes again in PBEsol without dispersion forces or spin–orbit coupling, where its volume is 4.0% smaller.", "The anisotropic transition temperature is from equations that let the gap vary over the Fermi surface, and follow the density of states away from the Fermi level. At a quarter of that temperature, the middle 90% of the states at the Fermi level have gaps of 0.013 to 0.027 meV, a spread of 69% of their mean. With a transition under 1 K, that spread is unsure, and isn't among the values.", "With an eighth of the points on the mesh for the Fermi surface, λ comes out within 1%, and the transition within 0.1 K. The full mesh's density of states is within 3% of the converged one. There were 2 runs, in which the phonons' mesh, the k-points and the Fermi surface's mesh stood for supercells of the following widths. At 12, 35 and 92 Å, the softest phonons depended much on their interpolation, and λ was 0.38. The run at 13, 27 and 107 Å gave this result. At q = (0, 0, 0.5), q = (0, 0.5, 0.5), q = (0.5, 0, 0), q = (0.5, 0, −0.5), q = (0.5, 0.5, 0) and q = (0.5, 0.5, −0.5) in the reciprocal axes of the cell that is given, where a distortion would double the primitive cell, the phonons are merely interpolated, so an instability there could be missed. Plainly interpolated, some phonons would be imaginary, and only their correction on a finer mesh of k-points makes them real, so λ is rougher than usual."]}, "run_times": {"this_property": ["PBEsol single point (8 atoms, 40 k-points): 8 s on 4 vCPUs (AMD EPYC).", "PBEsol relaxation, 2 runs (8 atoms): 15 s (168 k-points, 8 steps) and 27 s (392 k-points, 7 steps) on 16 vCPUs (AMD EPYC).", "PBEsol+SOC DFPT electron–phonon coupling with its ground state, Boltzmann resistivity and Eliashberg equations, 2 runs (8 atoms): 1.9 h (96 k-points, 12-point q-mesh, 6,144-point fine k- and q-mesh) and 3.0 h (243 k-points, 9-point q-mesh, 4,608-point fine k- and q-mesh) on 60 vCPUs (Intel Xeon).", "Together these used 292 vCPU-hours."]}}